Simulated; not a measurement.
{"formula": "K2AgF4", "space_group": "P2_1/c", "property": "band gap and magnetic moments under pressure", "method": {"name": "r²SCAN, from cells of slightly less and more volume with the shape and atoms relaxed, at 0 K", "program": "dft", "known_error": "In our tests of r²SCAN on nine mostly stiff crystals without moments, the gap's dE/d ln V was on average 1.0 eV from the measured one and its dE/dP 7 meV per GPa, though a soft crystal's error per GPa can be many times that, and those tests say nothing of a magnet's slopes."}, "notes": ["The remaining notes are on the crystal's structure and ground state.", "r²SCAN can choose the wrong magnetic order, or give one to a crystal that really has none."], "caution": "Some of these results are doubtful; see the notes after them.", "values": {"gap_slope_with_pressure_meV_per_GPa": -4.6, "gap_slope_with_log_volume_eV": 0.16, "least_direct_gap_slope_with_log_volume_eV": 2.1, "log_moment_slope_with_log_volume": 0.06, "hydrostatic_bulk_modulus_GPa": 33.9}, "structure": {"cell": {"a": 3.75, "b": 10.12, "c": 6.388, "beta": 91.57}, "sites": [["K", "4e", 0.4829, 0.1822, 0.5827], ["Ag", "2a", 0, 0, 0], ["F", "4e", 0.0136, 0.6904, 0.6271], ["F", "4e", 0.4072, 0.0536, 0.2198]], "relaxed_in": "r²SCAN", "starting_structure": "a calculated one from the Materials Project"}, "ground_state": {"method": "r²SCAN", "program": "dft", "energy_above_hull_meV_per_atom": 0, "band_gap_eV": 1.28, "magnetic_order": "ferromagnetic", "kind_of_order_is_decided_in_this_method": false}, "notes_on_the_results": {"notes": ["With 2% less and more volume (steps of 0.02 in ln V), and the shape and atoms relaxed, in the same magnetic order, the pressure changes by +0.72 and −0.64 GPa, which is a bulk modulus of 33.9 GPa. Each 1% of volume changes a by 0.36%, b by 0.38% and c by 0.27%, and the angles too.", "The r²SCAN gap changes by −3 meV when squeezed and by +3 meV when stretched, so dE/d ln V is 0.16 eV and dE/dP is −4.6 meV per GPa.", "The least direct gap changes by −42 meV when squeezed and by +42 meV when stretched, so its dE/d ln V is 2.10 eV and its dE/dP is −62.0 meV per GPa.", "The integral of the spin density's size, which is 0.16 μB per atom, changes by −0.13% when squeezed and by +0.12% when stretched, so d ln m/d ln V is 0.06. The net moment doesn't change.", "A slope of under 1 eV in the volume is within the method's error, so even its sign is unsure.", "The remaining notes are on the crystal's structure and ground state.", "The magnetic order is undecided, since the lowest states are too close to rank with confidence.", "The gap depends on the order: in r²SCAN and on the same k-points, another state, with opposed spins and no net moment, has a gap that is 0.06 eV wider.", "Without a U, the gap in r²SCAN of a compound with moments on an open d shell can be several times too narrow."]}, "run_times": {"this_property": ["r²SCAN relaxation in a fixed cell, 7 runs (14 atoms, 168 k-points, spin-polarised): from 14 s (1 step) to 25 s (3 steps) on 16 vCPUs (AMD EPYC), summing to 2.4 min.", "r²SCAN single point with band energies, 3 runs (14 atoms, 168 k-points, spin-polarised): from 13 s (bands at 51 k-points) to 18 s (bands at 47 k-points) on 16 vCPUs (AMD EPYC), summing to 47 s.", "Together these used 51 vCPU-minutes."]}}